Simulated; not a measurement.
{"formula": "Sr3Ni2Sb4", "space_group": "C2/m", "property": "plasma frequency and Fermi velocity", "method": {"name": "r²SCAN+rVV10", "program": "The DFT code and BoltzTraP2 26.3.1", "known_error": "In our tests on 28 metals, its plasma frequencies missed the measured ones by 13% in the median and were mostly too high, most of all in the magnets Fe and FeSn, at 1.7 and 2.6 times the measured."}, "notes": ["BoltzTraP2 interpolated the bands from 1691 irreducible k-points. The sums over the Fermi surface are at 300 K, without spin–orbit coupling. The plasma frequency is Drude's, unscreened. All electrons are taken to have one mean free path λ, which isn't calculated. Correlations that make electrons heavier are left out."], "caution": "Some of these results are doubtful; see the notes after them.", "values": {"plasma_frequency_eV": 1.34, "rms_fermi_velocity_1e5_m_per_s": 2.67, "resistivity_times_mean_free_path_1e-16_ohm_m2": 83.1, "lowest_plasma_frequency_eV": 0.84, "highest_plasma_frequency_eV": 1.58, "resistivity_times_mean_free_path_along_best_axis_1e-16_ohm_m2": 62.7, "resistivity_times_mean_free_path_along_worst_axis_1e-16_ohm_m2": 161}, "structure": {"cell": {"a": 12.176, "b": 4.536, "c": 8.961, "beta": 97.9}, "sites": [["Sr", "2a", 0, 0, 0], ["Sr", "4i", 0.348, 0, 0.3447], ["Ni", "4i", 0.4024, 0, 0.7197], ["Sb", "4i", 0.073, 0, 0.3752], ["Sb", "4i", 0.2801, 0, 0.9096]], "relaxed_in": "r²SCAN+rVV10", "starting_structure": "a calculated one from the Alexandria database"}, "ground_state": {"method": "r²SCAN+rVV10", "program": "dft", "energy_above_hull_meV_per_atom": 90, "magnetic_order": "none"}, "notes_on_the_results": {"notes": ["The plasma frequency is 1.58 eV along b, 1.47 at 5° from [10−1] and 0.84 at 12° from [101], with a root mean square of 1.34. On their own k-mesh, these sums have 0.26 states per eV and atom at the Fermi level.", "The resistivity times λ is 62.7 × 10⁻¹⁶ Ω m² along [10−1], 71.8 along b and 161 at 18° from [101], with a harmonic mean of 83.1.", "In this method it has few carriers, whose number rests on a slight overlap of the bands, so these figures are only rough."]}, "run_times": {"this_property": ["r²SCAN+rVV10 single point with band energies, 7 runs (9 atoms, 200 k-points): from 16 s (bands at 94 k-points) to 46 s (bands at 1,691 k-points) on 16 vCPUs (Intel Xeon), summing to 3.0 min.", "BoltzTraP2, band interpolation and Boltzmann transport, 4 runs (9 atoms, 3 bands): from 2 s (94 irreducible k-points) to 15 s (1,691 irreducible k-points) on 4 vCPUs (AMD EPYC), summing to 22 s.", "Together these used 50 vCPU-minutes."]}}